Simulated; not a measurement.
{"formula": "NaSc(BH4)4", "space_group": "Cmcm", "property": "quasiparticle band gap", "method": {"name": "G₀W₀ from r²SCAN, without phonons or spin–orbit coupling", "program": "dft", "known_error": "In our tests on 11 crystals to which it gave over 7 eV, G₀W₀ from r²SCAN missed the measured band gap by 0.45 eV on average and by up to 0.9, and was too wide in all five oxides and too narrow in three of four fluorides."}, "notes": ["Excitons absorb light below this gap: by some tens of meV in a covalent semiconductor, by up to several tenths of an eV in an oxide, and by 1 to 4 eV where molecular ions or separate groups, such as NO₂⁻ or VO₄³⁻, hold them.", "The DFT code gives the quasiparticle levels, and our own scripts extrapolate them in plane waves and k-points and interpolate them onto a denser mesh of k-points.", "Coordinates of k are in the reciprocal axes of the conventional cell."], "structure": {"cell": {"a": 8.065, "b": 11.863, "c": 8.91}, "sites": [["Na", "4a", 0, 0, 0], ["Sc", "4c", 0, 0.35, 0.25], ["B", "8f", 0, 0.2386, 0.0387], ["B", "8g", 0.2347, 0.4632, 0.25], ["H", "8f", 0, 0.1835, 0.5737], ["H", "8f", 0, 0.3395, 0.0078], ["H", "8g", 0.1411, 0.019, 0.25], ["H", "8g", 0.2345, 0.8618, 0.25], ["H", "16h", 0.1226, 0.2217, 0.1182], ["H", "16h", 0.1486, 0.4826, 0.1394]], "relaxed_in": "r²SCAN", "starting_structure": "a calculated one from the Materials Project"}, "values": {"band_gap_eV": 8.58, "gap_type": "indirect, but nearly direct", "valence_top_at": "zone-boundary point k = (0, 1, 0)", "conduction_bottom_at": "near k = (0, 1, 0.25)", "least_direct_gap_eV": 8.59, "least_direct_gap_at": "zone-boundary point k = (0, 1, 0)", "numerical_error_eV": 0.06, "quasiparticle_weight_at_valence_top": 0.81, "quasiparticle_weight_at_conduction_bottom": 0.8, "gap_between_the_same_states_in_r²SCAN_eV": 5.42, "gap_between_the_same_states_with_bare_exchange_eV": 15.3}, "ground_state": {"method": "r²SCAN", "program": "dft", "energy_above_hull_meV_per_atom": 0, "band_gap_eV": 5.4, "magnetic_order": "none"}, "notes_on_the_results": {"notes": ["At their nearest, the two edges' k-points lie 0.18 Å⁻¹ apart.", "On 16 k-points, with the screening and the empty bands cut off at 100 eV, G₀W₀'s gap is an unconverged 8.65 eV. Extrapolating the mesh, from 8 and 16 points, changes that by −0.01 eV. Extrapolating the basis, by runs with harder PAW files and cutoffs of up to 260 eV on a coarser mesh, and by a remainder that is fitted to higher cutoffs in small cells, changes it by −0.06 eV. An edge lies between the mesh's points, where the correction is interpolated. The numerical error is about ±0.06 eV, mostly from the basis."]}, "run_times": {"this_property": ["G₀W₀@r²SCAN quasiparticle energies with their ground state, 3 runs (44 atoms): from 31 s (2 k-points, 1,016 bands, 100 eV screening cutoff) to 1.9 min (2×2×2 k-mesh, 1,016 bands, 100 eV screening cutoff) on 4 vCPUs (Intel Xeon), summing to 3.3 min.", "G₀W₀@r²SCAN quasiparticle energies with their ground state, 2 runs (44 atoms): 24 s (2 k-points, 2,099 bands, 165 eV screening cutoff) and 27 s (16 k-points, 1,016 bands, 100 eV screening cutoff) on 16 vCPUs (Intel Xeon).", "G₀W₀@r²SCAN quasiparticle energies with their ground state (44 atoms, 2 k-points, 4,105 bands, 260 eV screening cutoff): 89 s on 60 vCPUs (Intel Xeon).", "r²SCAN single point with band energies (44 atoms, 36 k-points, bands at 2 k-points): 17 s on 4 vCPUs (Intel Xeon).", "Together these used 1.9 vCPU-hours."]}}